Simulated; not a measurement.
{"formula": "GaTiSbO6", "space_group": "P4_2nm", "property": "piezoelectric response", "method": {"name": "r²SCAN, from the Berry phases and stresses of strained cells, the Born charges and the vibrations at Γ, at 0 K", "program": "dft", "known_error": "In our tests of r²SCAN on three crystals like wurtzite, d₃₃ was 2 to 20% from the measured one, and a soft crystal's coefficients, or those whose electrons' and atoms' parts largely cancel, can be much further off."}, "notes": ["The coefficients are the independent ones of one domain, in Voigt's notation, with x along a and y in the plane of a and b. e is for a held strain, and d for a free crystal. Both change sign in the inverted crystal.", "The values leave out spin–orbit coupling.", "The remaining notes are on the crystal's structure and ground state.", "The gap in r²SCAN is typically 20 to 30% too narrow, by our tests."], "caution": "Some of these results are doubtful; see the notes after them.", "structure": {"cell": {"a": 4.601, "c": 9.058}, "sites": [["Ga", "2a", 0, 0, 0], ["Ti", "2a", 0, 0, 0.3315], ["Sb", "2a", 0, 0, 0.6673], ["O", "4c", 0.1945, 0.1945, 0.1687], ["O", "4c", 0.1947, 0.1947, 0.4989], ["O", "4c", 0.197, 0.197, 0.8333]], "relaxed_in": "r²SCAN", "starting_structure": "a calculated one from the Alexandria database"}, "values": {"largest_longitudinal_e_C_per_m2": 0.3, "largest_longitudinal_d_pC_per_N": 1.0, "largest_shear_d_pC_per_N": 1.9, "size_of_hydrostatic_d_pC_per_N": 1.2, "largest_longitudinal_g_mV_m_per_N": 4.9, "largest_thickness_coupling_k2_percent": 0.1, "largest_shear_thickness_coupling_k2_percent": 0.2, "largest_clamped_film_e31f_C_per_m2": 0.35, "largest_harvesting_figure_GPa": 0.66, "e_C_per_m2": {"e15": -0.23, "e31": -0.33, "e33": 0.04}, "d_pC_per_N": {"d15": -1.9, "d31": -1.0, "d33": 0.8}, "elastic_constants_GPa": {"C11": 284, "C12": 180, "C13": 160, "C33": 461, "C44": 117, "C66": 216}}, "ground_state": {"method": "r²SCAN", "program": "dft", "energy_above_hull_meV_per_atom": 12, "magnetic_order": "none"}, "notes_on_the_results": {"notes": ["The longitudinal e is largest in size along any direction 56° from c, at −0.30 C/m². Of that, −0.03 comes from the electrons with the atoms held, and −0.27 from the atoms' shifts, to which the vibration at 275 cm⁻¹ (61% Ti and 34% O, by kinetic energy) gives −0.16.", "A plate's most nearly longitudinal thickness vibration has a coupling k² of up to 0.1%, with the plate's normal along (x, y, z) = (0.87, 0.00, 0.48). Along it, the static permittivity with the cell held is 23.3, and the stiffness against stretching is 334 GPa. A shear thickness vibration's k² is up to 0.2%, with the normal along (x, y, z) = (0.54, 0.00, 0.84). Its motion is along (x, y, z) = (0.90, 0.00, −0.44), with an e of 0.21 C/m² in size and a stiffness at zero field of 104 GPa. The static permittivity along that normal is 22.1.", "In a film that its substrate holds in the plane, the transverse coefficient e₃₁,f, which is the charge on its faces for a stretch in the plane, is up to 0.35 C/m² in size, with the film's normal along (x, y, z) = (0.19, 0.19, 0.96). With that normal, e₃₁,f is −0.35 C/m² for a stretch along (x, y, z) = (0.71, −0.71, 0.00), against −0.23 for one across that. Of the −0.35, −0.04 comes from the electrons with the atoms held, and −0.31 from the atoms' shifts, to which the vibration at 350 cm⁻¹ (82% Ti and 12% O, by kinetic energy) gives −0.55. The harvesting figure e₃₁,f²/ε is up to 0.66 GPa, with the normal along (x, y, z) = (0.18, 0.18, 0.97), where the film's relative permittivity is 21.5.", "In size, the largest longitudinal d is 1.0 pC/N, along any direction 59° from c. The largest voltage coefficient g of a plate with electrodes on its faces, which is d over the free crystal's permittivity, both along its normal, is 4.9 mV m/N, along any direction 58° from c. The largest shear coefficient of any cut is 1.9 pC/N in size, with the field along any direction normal to c, and the shear in a plane that contains the field. The hydrostatic coefficient, which is the polarisation that an equal pressure on all sides gives, is 1.2 pC/N in size. For a field along the polar axis, in whichever sense gives the larger result, the least of the three principal strain coefficients is −0.8 pC/N. That is no further from zero than its error of 0.8 pC/N, so its sign isn't settled."]}, "run_times": {"this_property": ["r²SCAN DFPT Γ-point phonons, permittivity and Born charges with their ground state (18 atoms, 72 k-points, further k-points of its own for the field's response): 42 s on 16 vCPUs (AMD EPYC).", "r²SCAN single point with Berry-phase polarisation, 5 runs (18 atoms, 108 k-points): 16 to 27 s each on 4 vCPUs (AMD EPYC), summing to 1.7 min.", "Together these used 18 vCPU-minutes."]}}